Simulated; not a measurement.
{"formula": "AuSbSe2", "space_group": "R-3m", "property": "band gap under pressure", "method": {"name": "r²SCAN+rVV10, from cells of slightly less and more volume with the shape and atoms relaxed, at 0 K", "program": "dft", "known_error": "In our tests of r²SCAN on nine mostly stiff crystals without moments, the gap's dE/d ln V was on average 1.0 eV from the measured one and its dE/dP 7 meV per GPa, though a soft crystal's error per GPa can be many times that."}, "notes": ["The slopes leave out spin–orbit coupling, which can change them.", "The remaining notes are on the crystal's structure and ground state.", "Without spin–orbit coupling, a narrow gap in r²SCAN+rVV10 of a compound of Sb, Te, Hg or Tl can be too wide as well as too narrow."], "caution": "Some of these results are doubtful; see the notes after them.", "values": {"gap_slope_with_pressure_meV_per_GPa": null, "gap_slope_with_log_volume_eV": null, "least_direct_gap_slope_with_log_volume_eV": 1.73, "hydrostatic_bulk_modulus_GPa": 33.6}, "structure": {"cell": {"a": 4.175, "c": 23.593}, "sites": [["Au", "3a", 0, 0, 0], ["Sb", "3b", 0, 0, 0.5], ["Se", "6c", 0, 0, 0.1011]], "relaxed_in": "r²SCAN+rVV10", "starting_structure": "a calculated one from the Alexandria database"}, "ground_state": {"method": "r²SCAN+rVV10", "program": "dft", "energy_above_hull_meV_per_atom": 182, "band_gap_eV": 0.54, "band_gap_with_spin_orbit_eV": 0.44, "magnetic_order": "none"}, "notes_on_the_results": {"notes": ["With 2% less and more volume (steps of 0.02 in ln V), and the shape and atoms relaxed, the pressure changes by +0.69 and −0.65 GPa, which is a bulk modulus of 33.6 GPa. Each 1% of volume changes a by 0.59% and c by −0.19%.", "The r²SCAN+rVV10 gap changes by −15 meV when squeezed and by −112 meV when stretched. Those make no single slope, as the bottom of the conduction bands moves to another k-point when stretched. The squeezed side alone gives a dE/d ln V of 0.77 eV and the stretched side −5.61, and neither counts as a result.", "The least direct gap changes by −37 meV when squeezed and by +32 meV when stretched, so its dE/d ln V is 1.73 eV and its dE/dP is −51.4 meV per GPa.", "Its elastic constants didn't settle whether the structure is mechanically stable, and these results are for it with its symmetry kept.", "The remaining notes are on the crystal's structure and ground state.", "Another structure of this formula, one built by analogy with a form of CuSbSe₂, in space group Pnma, lies 41 meV per atom below the crystal."]}, "run_times": {"this_property": ["r²SCAN+rVV10 relaxation in a fixed cell, 5 runs (4 atoms, 392 k-points): from 9 s to 13 s (both of those: 3 steps) on 4 vCPUs (AMD EPYC), summing to 53 s.", "r²SCAN+rVV10 single point with band energies, 3 runs (4 atoms, 242 k-points): from 7 s (bands at 44 k-points) to 8 s (bands at 43 k-points) on 4 vCPUs (AMD EPYC), summing to 22 s.", "Together these used 5.0 vCPU-minutes."]}}